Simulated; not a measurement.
{"formula": "TlCr3Se5", "space_group": "C2/m", "property": "relaxed structure and formation energy", "method": {"name": "r²SCAN", "program": "our DFT code", "known_error": "On compounds other than oxides and halides in our tests, it missed measured formation enthalpies by 0.06 eV per atom and volumes by 1.6% on average. Its competing phases and elements may have used any of our builds. Put on one zero, their energies agreed within 0.13 meV per atom in nine of ten, but about one magnetic run in fifty ended in another state."}, "notes": ["The values with spin–orbit coupling rest on a further run, with no atom moved and the spins started along c. All the others leave it out. In our tests on six compounds, our DFT code and VASP differed by 0.01 eV per atom on average in the coupling's effect on the formation energy.", "The hull is built from a list of measured and predicted phases of these elements, in the same method. Most of those were relaxed by a learned potential and then loosely by DFT, which in a few left the potential's cell as it was.", "In our tests the cohesive energies of 22 transition metals missed by 0.4 eV per atom on average, and a compound carries its elements' errors in proportion.", "Without spin–orbit coupling, which lowers free atoms of Tl, Pb, Bi and Po, the cohesive energy is too high.", "A label such as Cr1 counts that element's sites, in the structure's order.", "The formation energy is relative to hcp Tl, antiferromagnetic bcc Cr and trigonal Se.", "Our list of phases has no other structure of this formula, so none was compared.", "With spin–orbit coupling a gap in r²SCAN is usually too narrow, so it needn't be nearer the real one than the gap without.", "r²SCAN can choose the wrong magnetic order, or give one to a crystal that really has none."], "caution": "Some of these results are doubtful; see the notes after them.", "structure": {"cell": {"a": 20.288, "b": 3.691, "c": 12.793, "beta": 122.93}, "sites": [["Tl", "4i", 0.2396, 0, 0.3201], ["Cr", "2a", 0, 0, 0], ["Cr", "2c", 0, 0, 0.5], ["Cr", "4i", 0.3371, 0, 0.1124], ["Cr", "4i", 0.4862, 0, 0.73], ["Se", "4i", 0.0762, 0, 0.8948], ["Se", "4i", 0.0923, 0, 0.4193], ["Se", "4i", 0.2447, 0, 0.8818], ["Se", "4i", 0.4178, 0, 0.8451], ["Se", "4i", 0.4225, 0, 0.3498]], "relaxed_in": "r²SCAN", "before_relaxation": {"source": "a calculated one from the Materials Project", "space_group": "C2/m", "cell": {"a": 20.372, "b": 3.709, "c": 12.734, "beta": 122.4}, "sites": [["Tl", "4i", 0.2393, 0, 0.328], ["Cr", "2a", 0, 0, 0], ["Cr", "2c", 0, 0, 0.5], ["Cr", "4i", 0.3356, 0, 0.1118], ["Cr", "4i", 0.4851, 0, 0.7279], ["Se", "4i", 0.0766, 0, 0.8935], ["Se", "4i", 0.0913, 0, 0.4187], ["Se", "4i", 0.2457, 0, 0.8801], ["Se", "4i", 0.4186, 0, 0.8462], ["Se", "4i", 0.4214, 0, 0.3494]]}}, "values": {"formation_energy_eV_per_atom": -0.808, "energy_above_hull_meV_per_atom": 0, "cohesive_energy_eV_per_atom": 3.61, "band_gap_eV": 0.72, "gap_is_direct": false, "least_direct_gap_eV": 0.94, "density_g_per_cm3": 6.24, "volume_Å3_per_atom": 22.34, "magnetic_order": "ferrimagnetic", "kind_of_order_is_decided_in_this_method": false, "net_moment_μB_per_formula_unit": 3.0, "formation_energy_with_spin_orbit_eV_per_atom": -0.79, "band_gap_with_spin_orbit_eV": 0.58, "dimensions_of_bonding": 3, "is_polar": false, "nearest_neighbours_Å": {"Cr–Se": 2.49, "Tl–Se": 3.28}, "neighbours": {"Tl": "8 Se at 3.28 to 3.83 Å and 2 Tl at 3.69 Å [1 more Se at 4.58 Å]", "Cr1 and Cr2": "6 Se at 2.51 to 2.58 Å [CrSe₆ octahedron, angles 85 to 95°]", "Cr3 and Cr4": "6 Se at 2.49 to 2.65 Å and 1 Cr at 3.01 Å [CrSe₆ octahedron, angles 84 to 97°]", "Se1": "5 Cr (1 at 2.54, 2 at 2.58 and 2 at 2.65 Å)", "Se2": "3 Cr (2 at 2.51 and 1 at 2.58 Å) and 3 Tl (2 at 3.71 and 1 at 3.83 Å)", "Se3": "3 Cr (1 at 2.49 and 2 at 2.51 Å) and 2 Tl at 3.33 Å", "Se4": "3 Cr (1 at 2.51 and 2 at 2.55 Å) and 2 Tl at 3.28 Å", "Se5": "4 Cr (2 at 2.51 and 2 at 2.55 Å) and 1 Tl at 3.52 Å"}, "lowest_mixture_of_other_formulas": [{"formula": "TlCr5Se8", "space_group": "C2/m", "share_of_atoms": 0.778, "formation_energy_eV_per_atom": -0.825, "structure_is_from": "the Materials Project"}, {"formula": "TlCrSe2", "space_group": "P-3m1", "share_of_atoms": 0.222, "formation_energy_eV_per_atom": -0.723, "structure_is_by_analogy": true}], "energy_above_that_mixture_meV_per_atom": -6}, "notes_on_the_results": {"notes": ["DFT reaches this structure both by itself and after a learned potential has taken the relaxation's first steps. No distortion of lower symmetry was looked for, except any that an order of spins or orbitals brings, so the crystal may be unstable against one.", "Through its 8 Se, Tl shares faces with 2 Tl and 1 Cr, edges with 2 Tl and 6 Cr, and corners with 10 Cr. Through its 6 Se, each Cr shares faces with 0 to 1 Tl and 0 to 1 Cr, edges with 0 to 4 Tl and 4 to 6 Cr, and corners with 2 to 4 Tl and 2 to 6 Cr (Cr–Se–Cr 130 to 131°).", "The relaxed crystal is itself among the listed phases, one from the Materials Project, and the Materials Project or the COD lists a sample in its space group.", "The magnetic order is undecided, since the lowest states are too close to rank with confidence.", "The gap depends on the order: in r²SCAN and on the same k-points, another state, with a net moment of 9.0 μB per formula unit, has a gap that is 0.39 eV narrower.", "The band gap is indirect, from the zone-boundary point k = (1, 0, −0.5) to a point near k = (0.13, 0.49, −0.13). Both edges of the gap belong to the majority spin. The least direct gap within one spin lies at a point near k = (0.98, 0.13, −0.49). Here k is in the reciprocal axes of the conventional cell.", "Its band edges weren't searched for again with spin–orbit coupling, so its gap with that may be too wide.", "Without a U, the gap in r²SCAN of a compound with moments on an open d shell can be several times too narrow."]}, "run_times": {"relaxation_and_ground_state": ["Our DFT code, r²SCAN single point, 3 runs (18 atoms): from 31 s (24 k-points, spin-polarised) to 36 s (48 k-points, light settings) on 4 vCPUs (AMD EPYC), summing to 99 s.", "Our DFT code, r²SCAN single point, 42 runs (spin-polarised): from 9 s (18 atoms, 48 k-points, light settings) to 61 s (72 atoms, 20 k-points, light settings) on 16 vCPUs (AMD EPYC), summing to 15 min.", "Our DFT code, r²SCAN relaxation, 8 runs (spin-polarised): from 17 s (18 atoms, 24 k-points, 4 steps) to 1.8 min (36 atoms, 40 k-points, 6 steps) on 16 vCPUs (AMD EPYC), summing to 5.8 min.", "Our DFT code, r²SCAN single point with band energies, 4 runs (18 atoms, spin-polarised): from 19 s (40 k-points, bands at 18 k-points) to 81 s (120 k-points, bands at 140 k-points) on 16 vCPUs (AMD EPYC), summing to 3.0 min.", "Our DFT code, r²SCAN+SOC single point with band energies (18 atoms, 40 k-points, bands at 18 k-points): 3.8 min on 16 vCPUs (AMD EPYC).", "Together these used 7.3 vCPU-hours."]}}